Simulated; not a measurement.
{"formula": "CrGa2Sb2", "space_group": "Ibam", "property": "Mössbauer parameters", "of": {"nucleus": "121Sb"}, "method": {"name": "r²SCAN", "program": "dft", "known_error": "In our tests its isomer shifts missed 16 measured ones by 0.5 mm/s on average, and its quadrupole couplings missed 83 measured ones of various elements, three of them Sb's, by 10% in the median."}, "notes": ["The parameters are for atoms at rest. Velocities are for the γ ray of 37.13 keV. The coupling is eQVzz, for the ground level's tabulated quadrupole moment Q of −543 mb (Stone, IAEA, INDC(NDS)-0833, 2021).", "The hyperfine field rests on the calculated magnetic order, leaves out its orbital and dipolar parts, and isn't given as a value. At Sb in Pd₂MnSb it was 15% too large (Phys. Rev. C 13, OSTI 7362589).", "The isomer shift is against InSb, from the density at the nucleus by a straight line that is fitted to the measured shifts of 16 sites. In our tests that line put InSb itself at +0.47 mm/s, and not at zero. How well it ranks similar crystals hasn't been tested.", "Spin–orbit coupling is left out, which can move the gradients at and beside Sb. In our tests it moved some heavy elements' by next to nothing, and Bi's in Bi₂Se₃ by over half.", "The gradients are those of the magnetic state, whose order, uneven filling of the orbitals or slight distortion can give a site a gradient or an asymmetry that the structure's symmetry forbids.", "The remaining notes are on the crystal's structure and ground state.", "r²SCAN puts the magnetic metals Cr, Fe and Co too low in energy beside many of their compounds, so one that has been made can seem unstable, most of all where that element is among its competing phases.", "A non-collinear magnetic order, of which none was calculated, may be lower.", "r²SCAN can give a metal moments that are too large, or that the real one lacks, and can choose the wrong order."], "structure": {"cell": {"a": 5.973, "b": 11.81, "c": 5.888}, "sites": [["Cr", "4a", 0, 0, 0.25], ["Ga", "8j", 0.2303, 0.371, 0], ["Sb", "8j", 0.2262, 0.6381, 0]], "relaxed_in": "r²SCAN", "starting_structure": "a calculated one from the Open Quantum Materials Database"}, "values": {"sites": {"Sb": {"isomer_shift_mm_per_s": -0.06, "quadrupole_coupling_mm_per_s": -3.9, "Vzz_1e21_V_per_m2": 8.91, "asymmetry": 0.06, "Vzz_axis": "along c (towards a neighbouring Ga)", "contact_hyperfine_field_T": null}}}, "ground_state": {"method": "r²SCAN", "program": "dft", "energy_above_hull_meV_per_atom": 117, "magnetic_order": "antiferromagnetic"}, "notes_on_the_results": {"notes": ["At Sb the calculation gives a contact hyperfine field of size 0.2 T.", "By Löwdin's projections, Sb's valence shell holds 1.49 s and 3.28 p electrons, of which the p orbital along the axis of Vzz holds 1.05 electrons, and the two across it 1.12 each on average. These counts move charge from anions to cations, so they compare only between sites with like neighbours, and to about 0.03 electron. In our tests an imbalance of under 0.2 electron followed the gradient poorly. In a few test crystals an s electron was worth about −19 mm/s of shift, and a p electron +1."]}, "run_times": {"this_property": ["r²SCAN single point with electric field gradients, 2 runs (20 atoms, spin-polarised): 58 s (216 k-points) and 2.7 min (448 k-points) on 16 vCPUs.", "r²SCAN single point (20 atoms, 288 k-points, spin-polarised): 95 s on 16 vCPUs (AMD EPYC).", "Together these used 85 vCPU-minutes."]}}